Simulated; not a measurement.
{"formula": "BaEu2Ti2O7", "space_group": "I4/mmm", "property": "band gap", "method": {"name": "HSE06, without phonons or spin–orbit coupling", "program": "our DFT code", "known_error": "In our tests on three rock-salt chalcogenides of divalent europium, HSE06's gap was 1 to 1.5 eV narrower than the measured one, and we have no test on its other compounds."}, "notes": ["Whether the gap is direct is judged in the zone of the magnetic cell, which is twice as large as the crystal's primitive cell and folds its bands.", "With divalent europium this gap depends on the code: VASP's is usually about 0.3 eV narrower than our DFT code's.", "HSE06 with spin–orbit coupling isn't set up here for magnets.", "The remaining notes are on the crystal's structure and ground state.", "r²SCAN can make the volume of a compound of divalent Eu 5% too small.", "r²SCAN puts europium's filled 4f states too high, so the real gap may be much wider than r²SCAN's.", "r²SCAN can choose the wrong magnetic order, or give one to a crystal that really has none."], "values": {"band_gap_eV": 0.55, "gap_type": "indirect", "least_direct_gap_eV": 0.73, "band_gap_with_spin_orbit_eV": null}, "structure": {"cell": {"a": 3.946, "c": 20.202}, "sites": [["Ba", "2a", 0, 0, 0], ["Eu", "4e", 0, 0, 0.1841], ["Ti", "4e", 0, 0, 0.3985], ["O", "2b", 0, 0, 0.5], ["O", "4e", 0, 0, 0.3015], ["O", "8g", 0, 0.5, 0.1026]], "relaxed_in": "r²SCAN", "starting_structure": "a calculated one, made by putting other elements into a structure from the Materials Project or the Crystallography Open Database and relaxing it with the learned potential PET-OMat"}, "ground_state": {"method": "r²SCAN", "program": "our DFT code", "energy_above_hull_meV_per_atom": 0, "band_gap_eV": 0.11, "magnetic_order": "antiferromagnetic"}, "run_times": {"this_property": ["Our DFT code, HSE06 single point with band energies, 3 runs (24 atoms, 20 k-points, bands at 4 k-points, spin-polarised): 31 s to 1.9 min each on 16 vCPUs, summing to 4.1 min.", "Our DFT code, PBEsol+U single point, 2 runs (24 atoms, 15 k-points, spin-polarised): 9 to 19 s each on 4 vCPUs (Intel Xeon).", "Our DFT code, PBEsol+U search for the lowest filling of the orbitals (24 atoms, 15 k-points, spin-polarised, light settings): 28 s on 4 vCPUs (Intel Xeon).", "Together these used 70 vCPU-minutes."]}}